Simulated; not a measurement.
{"series": "Core levels after a step on several surfaces: first HfCl₄ binds at X–H and loses Cl as HCl; then the grafted group loses Cl as HCl to another X–H; and in this step the grafted group loses Cl as HCl to another X–H", "what_changes": "the surface", "about": "These values are gathered from the members' own records, and the series may have further members that aren't given here. A pair of members is compared in the methods that have both. The methods disagree on it if two put it in opposite orders, each by more than any stated margin, and it's otherwise too close to tell if one is within that margin. Signs are counted likewise. A percentage is null where the mean size is within the margin. Agreement between methods doesn't show that they're right.", "quantities": [{"quantity": "Hf 4f7/2 binding energy from the clean face's vacuum level, in eV", "methods_and_checks": ["Plane-wave PAW DFT in VASP 6.6.1, as the difference of total energies with and without a core hole, corrected on a surface for the hole's periodic images. Each functional takes the same structure, which r²SCAN+rVV10 in our DFT code relaxed, mostly from a learned potential's proposal. Each element's binding energies are tied to one measured line, so the functionals' agreement on their size shows little, and it's their changes between members that test them. The runs have a frozen core, and on our test molecules r²SCAN's 2p shifts of Al, Si, P and S were on average 6 to 7% larger than all-electron PySCF's, by up to 0.6 eV, and some metals' were off by as large a share or more. A small shift whose initial- and final-state parts nearly cancel can be off by a larger one. A member with unlike atoms of an element gives the sort that its note names. Unless the quantity names an element, that atom can be of another element from one member to the next, as the one that binds comes first. Outside metals each face has its own zero, its vacuum level, so a change of binding energy between faces includes that of their potentials, and spectra wouldn't show it as it stands. Members can differ in their site and coverage, and their own records have the known errors."], "members": [{"member": "amorphous SiO₂ with 4.1 OH per nm²", "note": "4f7/2 of Hf in ClHf, bonded to Cl, and to 3 O of the surface; its sort is unchecked against measurements", "r²SCAN": 23.24, "HSE06": 23.28, "PBEsol": 22.86}, {"member": "hydroxylated monoclinic HfO₂(001), with 7.6 bridging OH per nm²", "note": "4f7/2 of Hf in ClHf, bonded to Cl, and to 4 O of the surface; its sort is unchecked against measurements", "r²SCAN": 21.05, "HSE06": 21.04, "PBEsol": 20.71}, {"member": "hydroxylated α-Al₂O₃(0001), with 15.3 bridging OH per nm²", "note": "4f7/2 of Hf in ClHf, bonded to Cl, and to 3 O of the surface; its sort is unchecked against measurements", "r²SCAN": 20.21, "HSE06": 20.19, "PBEsol": 19.89}], "agreement": {"margin": 0.1, "all methods": {"on_each_member's_sign": {"agree": 3, "disagree": 0}, "on_each_pair's_order": {"agree": 3, "disagree": 0}}, "HSE06 against r²SCAN": {"on_each_member's_sign": {"agree": 3, "disagree": 0}, "on_each_pair's_order": {"agree": 3, "disagree": 0}, "mean_difference": 0.00333, "mean_absolute_difference_as_percent_of_the_mean_size": 0.1, "mean_absolute_difference_in_changes_between_members_as_percent_of_their_mean_size": 2.0}, "PBEsol against r²SCAN": {"on_each_member's_sign": {"agree": 3, "disagree": 0}, "on_each_pair's_order": {"agree": 3, "disagree": 0}, "mean_difference": -0.347, "mean_absolute_difference_as_percent_of_the_mean_size": 1.6, "mean_absolute_difference_in_changes_between_members_as_percent_of_their_mean_size": 2.0}}}, {"quantity": "Cl 2p3/2 binding energy from the clean face's vacuum level, in eV", "methods_and_checks": ["Plane-wave PAW DFT in VASP 6.6.1, as the difference of total energies with and without a core hole, corrected on a surface for the hole's periodic images. Each functional takes the same structure, which r²SCAN+rVV10 in our DFT code relaxed, mostly from a learned potential's proposal. Each element's binding energies are tied to one measured line, so the functionals' agreement on their size shows little, and it's their changes between members that test them. The runs have a frozen core, and on our test molecules r²SCAN's 2p shifts of Al, Si, P and S were on average 6 to 7% larger than all-electron PySCF's, by up to 0.6 eV, and some metals' were off by as large a share or more. A small shift whose initial- and final-state parts nearly cancel can be off by a larger one. A member with unlike atoms of an element gives the sort that its note names. Unless the quantity names an element, that atom can be of another element from one member to the next, as the one that binds comes first. Outside metals each face has its own zero, its vacuum level, so a change of binding energy between faces includes that of their potentials, and spectra wouldn't show it as it stands. Members can differ in their site and coverage, and their own records have the known errors."], "members": [{"member": "amorphous SiO₂ with 4.1 OH per nm²", "note": "2p3/2 of Cl in ClHf, bonded to Hf; its sort is unchecked against measurements", "r²SCAN": 205.25, "HSE06": 205.31, "PBEsol": 205.24}, {"member": "hydroxylated monoclinic HfO₂(001), with 7.6 bridging OH per nm²", "note": "2p3/2 of Cl in ClHf, bonded to Hf; its sort is unchecked against measurements", "r²SCAN": 203.57, "HSE06": 203.62, "PBEsol": 203.56}, {"member": "hydroxylated α-Al₂O₃(0001), with 15.3 bridging OH per nm²", "note": "2p3/2 of Cl in ClHf, bonded to Hf; its sort is unchecked against measurements", "r²SCAN": 203.06, "HSE06": 203.1, "PBEsol": 203.04}], "agreement": {"margin": 0.1, "all methods": {"on_each_member's_sign": {"agree": 3, "disagree": 0}, "on_each_pair's_order": {"agree": 3, "disagree": 0}}, "HSE06 against r²SCAN": {"on_each_member's_sign": {"agree": 3, "disagree": 0}, "on_each_pair's_order": {"agree": 3, "disagree": 0}, "mean_difference": 0.05, "mean_absolute_difference_as_percent_of_the_mean_size": 0.0, "mean_absolute_difference_in_changes_between_members_as_percent_of_their_mean_size": 0.9}, "PBEsol against r²SCAN": {"on_each_member's_sign": {"agree": 3, "disagree": 0}, "on_each_pair's_order": {"agree": 3, "disagree": 0}, "mean_difference": -0.0133, "mean_absolute_difference_as_percent_of_the_mean_size": 0.0, "mean_absolute_difference_in_changes_between_members_as_percent_of_their_mean_size": 0.5}}}, {"quantity": "shift from the substrate's own line, of a surface atom that the species has changed, in eV", "methods_and_checks": ["Plane-wave PAW DFT in VASP 6.6.1, as the difference of total energies with and without a core hole, corrected on a surface for the hole's periodic images. Each functional takes the same structure, which r²SCAN+rVV10 in our DFT code relaxed, mostly from a learned potential's proposal. Each element's binding energies are tied to one measured line, so the functionals' agreement on their size shows little, and it's their changes between members that test them. The runs have a frozen core, and on our test molecules r²SCAN's 2p shifts of Al, Si, P and S were on average 6 to 7% larger than all-electron PySCF's, by up to 0.6 eV, and some metals' were off by as large a share or more. A small shift whose initial- and final-state parts nearly cancel can be off by a larger one. A member with unlike atoms of an element gives the sort that its note names. Unless the quantity names an element, that atom can be of another element from one member to the next, as the one that binds comes first. Outside metals each face has its own zero, its vacuum level, so a change of binding energy between faces includes that of their potentials, and spectra wouldn't show it as it stands. Members can differ in their site and coverage, and their own records have the known errors."], "members": [{"member": "amorphous SiO₂ with 4.1 OH per nm²", "note": "1s of surface O bonded to Si, and to Hf of the species; its sort is unchecked against measurements", "r²SCAN": -0.77, "HSE06": -0.73, "PBEsol": -0.71}, {"member": "hydroxylated monoclinic HfO₂(001), with 7.6 bridging OH per nm²", "note": "1s of surface O bonded to Hf, and to Hf of the species; its sort is unchecked against measurements", "r²SCAN": -0.88, "HSE06": -0.88, "PBEsol": -0.83}, {"member": "hydroxylated α-Al₂O₃(0001), with 15.3 bridging OH per nm²", "note": "1s of surface O bonded to 2 Al, and to Hf of the species; its sort is unchecked against measurements", "r²SCAN": 0.14, "HSE06": 0.18, "PBEsol": 0.16}], "agreement": {"margin": 0.1, "all methods": {"on_each_member's_sign": {"agree": 3, "disagree": 0}, "on_each_pair's_order": {"agree": 3, "disagree": 0}}, "HSE06 against r²SCAN": {"on_each_member's_sign": {"agree": 3, "disagree": 0}, "on_each_pair's_order": {"agree": 3, "disagree": 0}, "mean_difference": 0.0267, "mean_absolute_difference_as_percent_of_the_mean_size": 4.5, "mean_absolute_difference_in_changes_between_members_as_percent_of_their_mean_size": 3.9}, "PBEsol against r²SCAN": {"on_each_member's_sign": {"agree": 3, "disagree": 0}, "on_each_pair's_order": {"agree": 3, "disagree": 0}, "mean_difference": 0.0433, "mean_absolute_difference_as_percent_of_the_mean_size": 7.3, "mean_absolute_difference_in_changes_between_members_as_percent_of_their_mean_size": 3.9}}}]}